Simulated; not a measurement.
{"formula": "SrZnO2", "space_group": "Pna2_1", "property": "Seebeck coefficient against doping and temperature", "of": {"carriers": "electrons"}, "method": {"name": "Boltzmann equation at a constant relaxation time, on r²SCAN's bands with spin–orbit coupling", "program": "The DFT code and BoltzTraP2 26.3.1", "known_error": "In our only tests with gaps over 1 eV in r²SCAN, on three oxides and TiCoSb, whose gaps reach 2.2 eV, it fell short of all 14 measured coefficients, typically by a third."}, "notes": ["BoltzTraP2 interpolated the bands from 105 k-points that symmetry leaves distinct, and misses further points near the edges by about 2 meV.", "Each mass is that of one parabolic band with as many electrons and the same conductivity or Seebeck coefficient.", "The values without an axis are for grains of all orientations side by side.", "While one sign of carrier conducts, the coefficient depends on how the relaxation time changes with energy, and not on its length. The second set of values has scattering in proportion to the density of states, which in doped crystals missed measurements by more, nearly always falling short, and sometimes had the wrong sign.", "The highest power factor is sought among the dopings of 10¹⁷ to 10²¹ per cm³ that give the coefficient the carriers' own sign, and leave the Fermi level within 0.5 eV of the gap.", "Doping only moves the Fermi level in the static crystal's bands, which is crude at 10²¹ per cm³. Phonon drag and polarons are left out, and whether the crystal can be so doped or so heated isn't calculated.", "The remaining notes are on the crystal's structure and ground state.", "The gap of an oxide of Zn, Cd, In or tetravalent Sn in r²SCAN is often half the real one."], "caution": "Some of these results are doubtful; see the notes after them.", "structure": {"cell": {"a": 6.274, "b": 7.218, "c": 5.542}, "sites": [["Sr", "4a", 0.1265, 0.1138, 0], ["Zn", "4a", 0.0728, 0.6309, 0.013], ["O", "4a", 0.0185, 0.5996, 0.3608], ["O", "4a", 0.1132, 0.1506, 0.4434]], "relaxed_in": "r²SCAN", "starting_structure": "a calculated one from the Alexandria database"}, "values": {"net_doping_per_cm3": [1e+18, 1e+19, 1e+20, 1e+21], "seebeck_coefficient_microvolt_per_K": {"300 K": [-362, -176, -51, null], "600 K": [-452, -259, -97, null], "900 K": [-506, -310, -134, null]}, "seebeck_coefficient_with_scattering_by_density_of_states_microvolt_per_K": {"300 K": [-313, -136, -31, null], "600 K": [-403, -212, -63, null], "900 K": [-455, -261, -93, null]}, "seebeck_coefficient_by_axis_microvolt_per_K": {"a": {"300 K": [-362, -176, -51, null], "600 K": [-452, -259, -97, null], "900 K": [-506, -310, -135, null]}, "b": {"300 K": [-362, -176, -51, null], "600 K": [-453, -259, -97, null], "900 K": [-507, -311, -135, null]}, "c": {"300 K": [-362, -176, -51, null], "600 K": [-452, -258, -97, null], "900 K": [-506, -310, -134, null]}}, "conductivity_over_relaxation_time_1e18_per_ohm_m_s": {"300 K": [0.077, 0.76, 7.1, null], "600 K": [0.075, 0.74, 7.0, null], "900 K": [0.072, 0.72, 6.9, null]}, "conductivity_over_relaxation_time_by_axis_1e18_per_ohm_m_s": {"a": {"300 K": [0.085, 0.84, 7.9, null], "600 K": [0.083, 0.82, 7.8, null], "900 K": [0.08, 0.8, 7.6, null]}, "b": {"300 K": [0.074, 0.74, 6.9, null], "600 K": [0.072, 0.72, 6.9, null], "900 K": [0.07, 0.7, 6.7, null]}, "c": {"300 K": [0.071, 0.71, 6.6, null], "600 K": [0.069, 0.69, 6.5, null], "900 K": [0.067, 0.66, 6.4, null]}}, "fermi_level_above_the_conduction_band_bottom_eV": {"300 K": [-0.04, 0.03, 0.21, null], "600 K": [-0.14, -0.01, 0.2, null], "900 K": [-0.26, -0.07, 0.18, null]}, "conductivity_mass_in_electron_masses": {"300 K": [0.37, 0.37, 0.39, null], "600 K": [0.38, 0.38, 0.4, null], "900 K": [0.39, 0.39, 0.41, null]}, "seebeck_mass_in_electron_masses": {"300 K": [0.36, 0.36, 0.37, null], "600 K": [0.36, 0.36, 0.37, null], "900 K": [0.37, 0.37, 0.38, null]}, "highest_power_factor_over_relaxation_time_1e10_W_per_m_K2_s": {"300 K": 2.5, "600 K": 6.9, "900 K": 12}, "doping_at_that_power_factor_per_cm3": {"300 K": 2e+19, "600 K": 5e+19, "900 K": 1e+20}, "seebeck_coefficient_at_that_power_factor_microvolt_per_K": {"300 K": -133, "600 K": -133, "900 K": -134}, "gap_of_these_bands_eV": 2.5}, "ground_state": {"method": "r²SCAN", "program": "dft", "energy_above_hull_meV_per_atom": 87, "magnetic_order": "none"}, "notes_on_the_results": {"notes": ["The bands have a gap of 2.50 eV, against a gap of 2.50 eV without spin–orbit coupling.", "Within 0.3 eV of their bottom, the conduction bands have minima at Γ (one valley).", "A null Seebeck coefficient at one doping is where the Fermi level would lie over 0.5 eV beyond the gap, which wasn't calculated.", "The remaining notes are on the crystal's structure and ground state.", "The crystal lies 87 meV per atom above another structure of this formula, a measured one (COD 1540012) in space group Pnma."]}, "run_times": {"this_property": ["r²SCAN+SOC single point with band energies, 3 runs (16 atoms, 36 k-points): from 23 s (bands at 39 k-points) to 39 s (bands at 65 k-points) on 16 vCPUs (AMD EPYC), summing to 86 s.", "BoltzTraP2, band interpolation and Boltzmann transport (16 atoms, 30 bands, 105 irreducible k-points): 7 s on 4 vCPUs (Intel Xeon).", "BoltzTraP2, band interpolation and search for valleys (16 atoms, 30 bands, 105 irreducible k-points): 2 s on 4 vCPUs (Intel Xeon).", "Together these used 24 vCPU-minutes."]}}